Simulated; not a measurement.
{"formula": "Sb2F7", "space_group": "P2_1/m", "property": "refractive index and optical absorption", "method": {"name": "r²SCAN+rVV10 by independent particles, moved to HSE06's gap, without excitons, local fields, phonons or spin–orbit coupling", "program": "dft", "known_error": "In our tests on 54 crystals with direct gaps over 1.2 eV, it missed the refractive index measured below the gap by 3% on average, while Abbe numbers were about a quarter too high, and absorption near the edge was often only half the measured."}, "notes": ["Local fields would lower the index and the absorption most for light polarised perpendicular to its chains. If p, d or f levels of Sb form a band edge, spin–orbit coupling mixes them, which can brighten a weak or forbidden transition, though not one that parity forbids, and can shrink the spread between polarisations.", "The onsets rest on HSE06's gap, which is too narrow in such halides, and leave out excitons, which lower a real edge and so take back part of that error. In our tests on five, that gap lay from 1.5 eV under the measured edge of absorption to 0.3 above it.", "Coordinates of k are in the reciprocal axes of the conventional cell.", "The remaining notes are on the crystal's structure and ground state.", "The gap of a halide in r²SCAN+rVV10 is typically 25 to 35% too narrow, by our tests."], "values": {"refractive_index_at_long_wavelengths": 1.64, "electronic_permittivity": 2.7, "refractive_index_at_589_nm": 1.67, "refractive_index_at_589_nm_by_polarisation": {"at 31° from a": 1.62, "at 26° from c": 1.69, "along b": 1.7}, "birefringence_at_long_wavelengths": 0.072, "birefringence_at_589_nm": 0.08, "abbe_number": 38, "onset_of_direct_absorption_at_1_per_μm_eV": 5.49, "onset_above_band_gap_eV": 0.14, "onset_of_direct_absorption_at_10_per_μm_eV": 5.67, "direct_absorption_at_589_nm_per_μm": 0, "efficiency_of_an_ideal_solar_cell_0.5_μm_thick_by_direct_absorption_percent": 0.0}, "structure": {"cell": {"a": 4.664, "b": 10.726, "c": 10.687, "beta": 95.44}, "sites": [["Sb", "2e", 0.0788, 0.25, 0.4776], ["Sb", "2e", 0.6478, 0.25, 0.0795], ["Sb", "4f", 0.3055, 0.5608, 0.2274], ["F", "2e", 0.3424, 0.25, 0.624], ["F", "2e", 0.3667, 0.25, 0.935], ["F", "2e", 0.8087, 0.25, 0.3344], ["F", "2e", 0.8511, 0.25, 0.7868], ["F", "4f", 0.0905, 0.0091, 0.7829], ["F", "4f", 0.1367, 0.6246, 0.4476], ["F", "4f", 0.2434, 0.5803, 0.0414], ["F", "4f", 0.2955, 0.1241, 0.4062], ["F", "4f", 0.367, 0.129, 0.1512]], "relaxed_in": "r²SCAN+rVV10", "starting_structure": "a calculated one from the Materials Project"}, "ground_state": {"method": "r²SCAN+rVV10", "program": "dft", "energy_above_hull_meV_per_atom": 0, "magnetic_order": "none"}, "notes_on_the_results": {"notes": ["Every transition is moved up by 0.87 eV, which makes the least direct gap 5.40 eV, as in HSE06. The band gap in HSE06 is 5.35 eV, and without phonons nothing is absorbed between the two.", "The transition across r²SCAN+rVV10's least direct gap, at the zone-boundary point k = (0.5, 0, 0), is weak: its Kane energy 2|p|²/m is 0.27 eV, as a mean over polarisations. The first transition at that point whose mean Kane energy is 1 eV or more lies 1.04 eV higher.", "Some polarisation reaches 1 per μm at 5.41 eV, and at 5.59 eV all of them do, a spread of 0.17 eV. The first polarisation lies along b and the last at 34° from a, 90° apart.", "Up to 12 eV, the mean ε₂, smoothed, has peaks of 1.3 at 6.1 eV, 3.9 at 7.0 eV, 2.5 at 9.6 eV and 2.5 at 11.1 eV."]}, "run_times": {"this_property": ["HSE06 single point with band energies (36 atoms, 12 k-points, bands at 6 k-points): 54 s on 16 vCPUs (AMD EPYC).", "r²SCAN+rVV10 single point with independent-particle optics, 2 runs (36 atoms, 32 k-points): 27 s (1 k-point for the optics, 70 empty bands) and 20 min (112 empty bands) on 16 vCPUs (AMD EPYC).", "Together these used 5.6 vCPU-hours."]}}